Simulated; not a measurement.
{"formula": "NiGe2", "space_group": "Cmce", "property": "dilute substitutional solute", "of": {"solute": "As"}, "method": {"name": "r²SCAN supercell, relaxed in a fixed cell and corrected for its strain", "program": "dft", "known_error": "In pure non-magnetic metals, plain r²SCAN missed 22 measured heats of solution by 0.13 eV on average and up to 0.5, 32 changes of volume by 0.6 Å³ and up to 3.8, with transition metals' the worst, and 18 bindings with a vacancy by 0.07 eV and up to 0.2, and all three heats at saturation were 0.3 to 0.7 eV too high; no compound was checked."}, "notes": ["One atom of As took the place of one of Ge or Ni in a supercell of 72 atoms that repeats every 10.8 Å, and the atoms were relaxed in the fixed cell. Each of three unlike sites was calculated.", "An element's sites are numbered in the order in which the structure lists them.", "The remaining notes are on the crystal's structure and ground state.", "A real form can lie above another if it is made at high pressure or temperature. DFT can also misrank two forms, as r²SCAN puts rutile above anatase, and hcp Co above bcc."], "structure": {"cell": {"a": 10.806, "b": 5.74, "c": 5.731}, "sites": [["Ni", "8d", 0.1156, 0, 0], ["Ge", "8e", 0.25, 0.2445, 0.25], ["Ge", "8f", 0, 0.1546, 0.3434]], "relaxed_in": "r²SCAN", "starting_structure": "a calculated one from the Materials Project"}, "values": {"replaces": "Ge", "site": ["Ge", "8e", 0.25, 0.2445, 0.25], "heat_of_solution_from_its_element_eV": 0.16, "chemical_potential_of_the_replaced_atom_for_that_heat_from_its_element_eV": 0.0, "heat_of_solution_at_saturation_eV": 0.31, "change_of_volume_Å3_per_solute_atom": 2.0}, "ground_state": {"method": "r²SCAN", "program": "dft", "energy_above_hull_meV_per_atom": 89, "magnetic_order": "none"}, "notes_on_the_results": {"notes": ["Its heat of solution on Ge1 is 0.16 eV, counted from black As (space group Cmce, not its usual form). By these energies the host lies above a mixture of other phases, and so can't grow in equilibrium. The conditions that those would set stand in for its growth, with a chemical potential, counted from the element at 0 K, of 0.00 eV for Ge. The heat would be 0.22 eV on Ge2 and 2.23 eV on Ni. At saturation the heat on Ge1 is 0.31 eV, with chemical potentials, counted from the elements at 0 K, of −0.16 eV for As and 0.00 eV for Ge, in equilibrium with elemental Ge, solid NiGe from the Materials Project and solid NiAs₂ from the Materials Project. The higher the heat at saturation, the less dissolves. The host lies 89 meV per atom above its competing phases of other formulas, and is taken as level with them for the chemical potentials, which is a convention: setting them by the host and some of those phases could move a heat by many times that much.", "With the As on Ge1, relaxing moves the nearest atoms: 4 Ni by under 0.01 Å; 6 Ge by 0.03 Å outwards. The As stays on the site, and as nearest neighbours has 4 Ni at 2.46 to 2.52 Å and 6 Ge at 2.83 to 2.91 Å. By the cell's stress and the host's bulk modulus, each atom of As would swell the crystal by 2.0 Å³, or 14% of a mean atom's volume. This state has no moments, and no run started with one on the solute.", "On Ge2 the As would change the volume by +2.0 Å³, and has 4 Ni at 2.48 to 2.51 Å and 3 Ge at 2.53 to 2.84 Å. On Ni it would change the volume by +20.0 Å³, and has 1 Ni at 2.34 Å and 8 Ge at 2.54 to 2.91 Å.", "No site between the atoms was calculated. Each cell was relaxed again after the As had been pushed 0.3 Å off its place, so that no symmetry could hold it. That gained no more than 0.02 eV. A lower form may still have been missed. Zero-point motion and the entropy of vibrations are left out.", "The remaining notes are on the crystal's structure and ground state.", "Another structure of this formula, one built by analogy with a form of NiSi₂, in space group Fm-3m, lies 26 meV per atom below the crystal."]}, "run_times": {"this_property": ["Choice of a supercell: 3 s on 16 vCPUs (AMD EPYC).", "r²SCAN single point (12 atoms, 864 k-points): 17 s on 16 vCPUs (AMD EPYC).", "r²SCAN single point, 8 runs: from 12 s (12 atoms, 864 k-points) to 4.1 min (72 atoms, 144 k-points) on 16 vCPUs (AMD EPYC), summing to 17 min.", "r²SCAN relaxation in a fixed cell, 9 runs (72 atoms, 16 k-points): from 55 s (3 steps) to 1.7 min (7 steps) on 16 vCPUs (AMD EPYC), summing to 12 min.", "Together these used 7.7 vCPU-hours.", "Its runs, timed or not, include those on the perfect crystal, but not any shared ones behind its elements' energies and its competing phases."]}}